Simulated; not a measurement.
{"guest": "O", "face": "RuAl(110)", "about": "O on the face and between the atoms under it. That bears on whether it gathers at the face of a growing film of RuAl, or is buried in it. The face was cut from the crystal with a = 2.99 Å, with Al and Ru outermost. In r²SCAN+rVV10 a thinner clean slab has a lower magnetic state, which isn't used.", "coverage": "4 O atoms in the cell, or 5.3 on each nm². One goes under the face while the others stay on their sites.", "method": "Plane-wave PAW DFT in VASP 6.6.1, with its usual datasets at 450 eV. rev-vdW-DF2 made the structures, from the proposals of the learned potential PET-MAD. RPBE, BEEF-vdW and r²SCAN+rVV10 are single points on those, with all lengths scaled to each one's own lattice. The face is an ideal one, in a small cell with no other defect, and energies are electronic unless they say otherwise. The slab is Al36Ru36, 10.6 Å thick with its lowest 24 atoms held, in a cell of 0.76 nm² by 24.1 Å. Its k-mesh is 3×3 for structures and 4×4 shifted for energies, which are extrapolated from a Gaussian smearing of 0.2 eV, and have a dipole correction. The slab's runs have no spin, and each state was tested for a magnet from one start in rev-vdW-DF2. Against rev-vdW-DF2's, lengths are +1.0% in RPBE, +0.6% in BEEF-vdW, -0.4% in r²SCAN+rVV10. A depth is measured from the surface that a ball of radius 4 Å traces as it rolls over the film's nuclei. An atom is on the face where that is negative, shallow down to 2.15 Å, and deep from there to 4.3 Å.", "search": "PET-MAD relaxed 64 layers on the lone atom's sites, and DFT 3 of them. The layer is the lowest whose atoms all stay apart and on the face. The atom that goes under is PET-MAD's most weakly bound, among those whose removal moves no other by over 0.9 Å, if there are any. PET-MAD relaxed 480 starts of that atom, on the face and under it, and found 82 minima that leave the other atoms on their sites. DFT relaxed the lowest few of each zone, and also started in up to three shallow holes where PET-MAD has no minimum. A zone's state is the lowest that ended there. Any structure in which whole planes of the film had slid was set aside, even if lower, since these values are for the unfaulted film. PET-MAD then tried 96 bands between near minima, and 48 pushes of the atom. A top is the highest saddle that DFT converged on the lowest route that was found between two states, and was followed down on both sides. A route may begin at any site on the face whose depth is less than −0.8 Å, since moves along the face are taken to be easier. A lower state or route may exist, and a hop this near the face needn't have the bulk's barrier. Last, as a test, each buried state with a film atom over 0.6 Å off its clean site was shaken at random, by about 0.08 Å an atom, and relaxed again. One such shake can miss an unstable state.", "known_errors": ["Our check against measurements, mostly quoted ones, had only lone atoms in pure metals, with no halogen and only two on a lattice site. It added the interstitials' zero-point energies. For the deepest H's energy against the enthalpy of solution in the bulk, in 14 cases (H), rev-vdW-DF2 was off by a mean 0.11 eV (24% of their mean size), and by 21% in the changes between them, which met our mark. The first figure is 42% in RPBE, 52% in BEEF-vdW and 23% in r²SCAN+rVV10. For the face's state against the deepest, beside the enthalpy of segregation, in 15 cases (C, S, Si and H), rev-vdW-DF2 was off by a mean 0.29 eV (23% of their mean size), and by 56% in the changes between them, which missed our mark. The first figure is 25% in RPBE, 25% in BEEF-vdW and 30% in r²SCAN+rVV10. Those on a lattice site were off by 0.70 eV (50%) and 0.75 eV (79%), against measurements that we had marked beforehand as weak.", "For the barriers against measured ones, most of which are of diffusion in the bulk and were set beside the inner hop's, in 15 cases (C, H, N and O), rev-vdW-DF2 was off by a mean 0.24 eV (18% of their mean size), and by 34% in the changes between them, which missed our mark. The first figure is 17% in RPBE, 19% in BEEF-vdW and 19% in r²SCAN+rVV10.", "In random samples, the differences between a case's states and tops moved by a mean 0.01 eV (1% of their mean size) and at most 0.10 eV, in 174 cases, with two more k-points each way in rev-vdW-DF2. Lone atoms' formation energies then moved by a mean 0.01 eV (1% of their mean size) and at most 0.14 eV, in 171 cases. The Bader charges' grid wasn't tested.", "Our DFT code, a second code with its own datasets, differed on the energies between states and tops by a mean 0.02 eV (1% of their mean size) and at most 0.14 eV, in 122 cases, and in r²SCAN+rVV10 by a mean 0.02 eV (1% of their mean size) and at most 0.15 eV, in 122 cases. It didn't repeat the formation energies.", "On lattice sites, a larger slab moved those differences in rev-vdW-DF2 by a mean 0.11 eV (13% of their mean size) and at most 0.53 eV, in 18 cases, and the formation energies by a mean 0.09 eV (5% of their mean size) and at most 0.59 eV, in 20 cases.", "Between the atoms, a larger slab moved those differences in rev-vdW-DF2 by a mean 0.08 eV (4% of their mean size) and at most 0.37 eV, in 9 cases, and the formation energies by a mean 0.05 eV (4% of their mean size) and at most 0.20 eV, in 9 cases.", "With three times the starts, on the same potential, 1 of 119 states and 1 of 15 tops were new or over 0.05 eV lower."], "states": {"on the face": {"mean_formation_energy_eV": {"from": "H2O less H2, in the gas", "rev-vdW-DF2": -0.84, "RPBE": -0.4, "BEEF-vdW": -0.71, "r²SCAN+rVV10": -0.88, "range": "0.48 eV, 68% of their mean size", "signs": "agree"}, "in_rev-vdW-DF2": {"depth_Å": -1.34, "height_over_the_clean_face's_outermost_atoms_Å": 1.24, "nearest_neighbours_Å": {"Al": [1.81, 1.82], "Ru": [2.15]}, "nearest_other_guest_Å": 3.06, "bader_charge_e": -1.4, "largest_move_of_a_film_atom_Å": 0.3, "strain_energy_of_the_film_without_its_guests_on_the_structures_mesh_eV": 0.74, "wavenumbers_cm-1": "271 478 524", "it_and_its_neighbours_Å": "O 0.00 0.00 1.24; Al 0.99 -1.14 0.25; Al -0.07 1.53 0.26; Ru -1.59 -0.61 -0.06; O 4.41 1.52 0.97; O -0.14 3.05 1.24; O 1.43 -2.70 1.07"}}, "shallow": {"energy_over_that_on_the_face_eV": {"rev-vdW-DF2": 1.49, "RPBE": 1.73, "BEEF-vdW": 1.66, "r²SCAN+rVV10": 1.64, "range": "0.24 eV, 15% of their mean size", "signs": "agree"}, "in_rev-vdW-DF2": {"depth_Å": 0.57, "height_over_the_clean_face's_outermost_atoms_Å": -0.74, "nearest_neighbours_Å": {"Al": [1.87, 1.9], "Ru": [2.15, 2.23, 2.26, 2.29]}, "nearest_other_guest_Å": 2.7, "bader_charge_e": -1.36, "largest_move_of_a_film_atom_Å": 0.69, "strain_energy_of_the_film_without_its_guests_on_the_structures_mesh_eV": 1.96, "wavenumbers_cm-1": "260 352 522", "it_and_its_neighbours_Å": "O 0.00 0.00 -0.74; Al -1.14 -0.58 0.62; Al 1.15 0.36 -2.22; Ru 0.48 1.99 -0.07; Ru 1.67 -1.30 -0.04; Ru -1.49 1.08 -2.07; Ru -0.44 -1.82 -2.06; O -4.13 -3.06 1.20; O 0.05 -1.72 1.34; O -1.56 1.04 1.23"}}, "deep": {"energy_over_that_on_the_face_eV": {"rev-vdW-DF2": 2.13, "RPBE": 2.29, "BEEF-vdW": 2.33, "r²SCAN+rVV10": 2.33, "range": "0.20 eV, 9% of their mean size", "signs": "agree"}, "in_rev-vdW-DF2": {"depth_Å": 3.55, "height_over_the_clean_face's_outermost_atoms_Å": -3.62, "nearest_neighbours_Å": {"Al": [1.83, 1.83], "Ru": [2.04, 2.22, 2.24]}, "nearest_other_guest_Å": 5.86, "bader_charge_e": -1.39, "largest_move_of_a_film_atom_Å": 0.54, "strain_energy_of_the_film_without_its_guests_on_the_structures_mesh_eV": 1.8, "wavenumbers_cm-1": "365 447 598", "it_and_its_neighbours_Å": "O 0.00 0.00 -3.62; Al -0.57 1.63 -4.21; Al 0.58 -1.63 -4.22; Ru -0.03 -0.01 -1.57; Ru -2.01 -0.71 -4.24; Ru 2.03 0.71 -4.23; O 3.98 1.36 1.09; O -0.58 3.01 1.38; O 1.42 -2.77 1.36"}}}, "barriers": {"rates": "By transition-state theory for one atom, at kT/h over the highest in free energy of the top and the two states, with no tunnelling or count of equivalent paths. Only that atom vibrates, harmonically and as in rev-vdW-DF2, with modes under 50 cm⁻¹ raised to that. At a top it has the two modes across its own motion.", "°C": [200, 300, 400], "from the face to the shallow state": {"route": "PET-MAD's route has 1 saddle. DFT tried the tops of 2 routes.", "methods_in_which_the_top_lies_under_a_state_so_that_the_barrier_is_only_the_rise": ["RPBE"], "inward": {"barrier_eV": {"rev-vdW-DF2": 1.53, "RPBE": 1.73, "BEEF-vdW": 1.69, "r²SCAN+rVV10": 1.78, "range": "0.25 eV, 15% of their mean size"}, "rev-vdW-DF2_zero_point_change_to_the_top_eV": -0.02, "rev-vdW-DF2_prefactor_at_300_°C_per_s": "6.0e+12", "log10_rate_constant_per_s": {"rev-vdW-DF2": [-3.3, -0.5, 1.5], "RPBE": [-5.3, -2.0, 0.3], "BEEF-vdW": [-5.0, -1.9, 0.3], "r²SCAN+rVV10": [-6.0, -2.7, -0.4], "range": [2.7, 2.2, 1.9]}}, "outward": {"barrier_eV": {"rev-vdW-DF2": 0.04, "RPBE": 0.0, "BEEF-vdW": 0.03, "r²SCAN+rVV10": 0.14, "range": "0.14 eV, of values near zero"}, "rev-vdW-DF2_zero_point_change_to_the_top_eV": -0.01, "rev-vdW-DF2_prefactor_at_300_°C_per_s": "4.9e+12", "log10_rate_constant_per_s": {"rev-vdW-DF2": [12.3, 12.4, 12.5], "RPBE": [13.0, 13.1, 13.1], "BEEF-vdW": [12.4, 12.5, 12.5], "r²SCAN+rVV10": [11.3, 11.5, 11.7], "range": [1.7, 1.6, 1.4]}}, "top_in_rev-vdW-DF2": {"depth_Å": 0.05, "height_over_the_clean_face's_outermost_atoms_Å": -0.34, "nearest_neighbours_Å": {"Al": [1.82, 1.94], "Ru": [2.05, 2.16]}, "nearest_other_guest_Å": 2.65, "bader_charge_e": -1.37, "largest_move_of_a_film_atom_Å": 0.6, "strain_energy_of_the_film_without_its_guests_on_the_structures_mesh_eV": 2.31, "wavenumbers_cm-1": "422 580", "it_and_its_neighbours_Å": "O 0.00 0.00 -0.34; Al -1.39 -0.74 0.58; Al 0.70 0.03 -2.15; Ru 0.28 2.03 -0.13; Ru 1.34 -1.66 0.00; O -4.40 -3.11 1.30; O -0.36 -2.02 1.33; O -2.13 0.75 1.26"}, "minima_on_its_two_sides_in_rev-vdW-DF2": {"outer": {"is": "on the face", "depth_Å": -1.03, "eV_against_the_top_on_the_structures_mesh": -0.87}, "inner": {"is": "shallow", "depth_Å": 0.56, "eV_against_the_top_on_the_structures_mesh": -0.07}}}, "from the shallow state to the deep state": {"route": "PET-MAD's route has 9 saddles, of which DFT tried the highest 4. DFT tried the tops of 3 routes.", "inward": {"barrier_eV": {"rev-vdW-DF2": 1.73, "RPBE": 1.61, "BEEF-vdW": 1.76, "r²SCAN+rVV10": 1.93, "range": "0.32 eV, 18% of their mean size"}, "rev-vdW-DF2_zero_point_change_to_the_top_eV": -0.01, "rev-vdW-DF2_prefactor_at_300_°C_per_s": "4.9e+12", "log10_rate_constant_per_s": {"rev-vdW-DF2": [-5.7, -2.5, -0.2], "RPBE": [-4.4, -1.4, 0.7], "BEEF-vdW": [-6.0, -2.7, -0.4], "r²SCAN+rVV10": [-7.8, -4.2, -1.7], "range": [3.4, 2.8, 2.4]}}, "outward": {"barrier_eV": {"rev-vdW-DF2": 1.09, "RPBE": 1.05, "BEEF-vdW": 1.09, "r²SCAN+rVV10": 1.24, "range": "0.19 eV, 17% of their mean size"}, "rev-vdW-DF2_zero_point_change_to_the_top_eV": -0.02, "rev-vdW-DF2_prefactor_at_300_°C_per_s": "7.5e+12", "log10_rate_constant_per_s": {"rev-vdW-DF2": [1.5, 3.5, 4.9], "RPBE": [1.9, 3.9, 5.2], "BEEF-vdW": [1.5, 3.5, 5.0], "r²SCAN+rVV10": [-0.1, 2.2, 3.8], "range": [2.0, 1.7, 1.4]}}, "top_in_rev-vdW-DF2": {"depth_Å": 2.81, "height_over_the_clean_face's_outermost_atoms_Å": -2.84, "nearest_neighbours_Å": {"Al": [1.85, 1.91], "Ru": [2.01, 2.04]}, "nearest_other_guest_Å": 4.22, "bader_charge_e": -1.49, "largest_move_of_a_film_atom_Å": 0.54, "strain_energy_of_the_film_without_its_guests_on_the_structures_mesh_eV": 2.0, "wavenumbers_cm-1": "416 594", "it_and_its_neighbours_Å": "O 0.00 0.00 -2.84; Al 1.18 -1.10 -1.94; Al 0.08 1.74 -2.05; Ru 0.86 0.53 -4.58; Ru -1.68 -0.38 -1.76; O 3.36 -1.73 1.22; O -1.16 -0.25 1.20; O -2.77 2.52 1.31"}, "minima_on_its_two_sides_in_rev-vdW-DF2": {"outer": {"is": "deep", "depth_Å": 2.59, "eV_against_the_top_on_the_structures_mesh": -0.47}, "inner": {"is": "deep", "depth_Å": 2.92, "eV_against_the_top_on_the_structures_mesh": -1.03}}}}, "run_times": ["rev-vdW-DF2 single points on a crystal at several volumes in VASP (2 atoms): 379 s on 16 vCPUs (AMD EPYC).", "RPBE single points on a crystal at several volumes in VASP (2 atoms): 29 s on 16 vCPUs (AMD EPYC).", "BEEF-vdW single points on a crystal at several volumes in VASP (2 atoms): 378 s on 16 vCPUs (AMD EPYC).", "r²SCAN+rVV10 single points on a crystal at several volumes in VASP (2 atoms): 96 s on 16 vCPUs (AMD EPYC).", "a search with the learned potential PET-MAD, 9 runs (72 to 76 atoms): 24 to 4,290 s each on 16 vCPUs (AMD EPYC, Intel Xeon).", "rev-vdW-DF2 relaxation of a slab in VASP, with the learned potential PET-MAD choosing the steps, 21 runs (72 to 76 atoms): 670 to 3,828 s each on 16 vCPUs (AMD EPYC, Intel Xeon).", "rev-vdW-DF2 single point on a slab in VASP, with Bader's charges by critic2, 9 runs (72 to 76 atoms): 677 to 1,194 s each on 16 vCPUs (AMD EPYC, Intel Xeon).", "RPBE, BEEF-vdW and r²SCAN+rVV10 single points on a slab in VASP, 6 runs (72 to 76 atoms): 2,503 to 5,543 s each on 16 vCPUs (AMD EPYC, Intel Xeon).", "rev-vdW-DF2 test for spin in VASP (72 atoms): 2,730 s on 16 vCPUs (Intel Xeon).", "rev-vdW-DF2 test for spin, force constants of a guest, and single point without it in VASP, 5 runs (76 atoms): 2,446 to 8,977 s each on 16 vCPUs (AMD EPYC).", "rev-vdW-DF2 search for a saddle in VASP, with the learned potential PET-MAD choosing the steps, 8 runs (76 atoms): 2,151 to 3,820 s each on 16 vCPUs (AMD EPYC, Intel Xeon).", "rev-vdW-DF2 relaxations from a saddle's two sides in VASP, with the learned potential PET-MAD choosing the steps, 3 runs (76 atoms): 5,052 to 7,035 s each on 16 vCPUs (AMD EPYC, Intel Xeon).", "rev-vdW-DF2 relaxation of a molecule, and its single points in four functionals, in VASP, 2 runs (2 to 3 atoms): 132 to 209 s each on 16 vCPUs (AMD EPYC)."]}